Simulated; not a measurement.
{"formula": "AgInTeS", "space_group": "Cc", "property": "band gap under pressure", "method": {"name": "r²SCAN+rVV10, from cells of slightly less and more volume with the shape and atoms relaxed, at 0 K", "program": "dft", "known_error": "In our tests of r²SCAN on nine mostly stiff crystals without moments, the gap's dE/d ln V was on average 1.0 eV from the measured one and its dE/dP 7 meV per GPa, though a soft crystal's error per GPa can be many times that."}, "notes": ["The slopes leave out spin–orbit coupling, which can change them.", "The remaining notes are on the crystal's structure and ground state.", "r²SCAN+rVV10 puts Cu's and Ag's filled d levels too high, so such a compound's gap is typically 0.6 to 1.1 eV too narrow, and can close."], "values": {"gap_slope_with_pressure_meV_per_GPa": 48.0, "gap_slope_with_log_volume_eV": -2.4, "least_direct_gap_slope_with_log_volume_eV": -2.4, "hydrostatic_bulk_modulus_GPa": 50.1}, "structure": {"cell": {"a": 8.691, "b": 8.729, "c": 7.32, "beta": 124.99}, "sites": [["Ag", "4a", 0, 0.1568, 0], ["In", "4a", 0.0345, 0.3861, 0.5001], ["Te", "4a", 0.1433, 0.1172, 0.7469], ["S", "4a", 0.1464, 0.3856, 0.2531]], "relaxed_in": "r²SCAN+rVV10", "starting_structure": "a calculated one from the Open Quantum Materials Database"}, "ground_state": {"method": "r²SCAN+rVV10", "program": "dft", "energy_above_hull_meV_per_atom": 34, "band_gap_eV": 0.65, "band_gap_with_spin_orbit_eV": 0.6, "magnetic_order": "none"}, "notes_on_the_results": {"notes": ["With 2% less and more volume (steps of 0.02 in ln V), and the shape and atoms relaxed, the pressure changes by +1.03 and −0.97 GPa, which is a bulk modulus of 50.1 GPa. Each 1% of volume changes a by 0.38%, b by 0.30% and c by 0.32%, and the angles too.", "The r²SCAN+rVV10 gap changes by +51 meV when squeezed and by −45 meV when stretched, so dE/d ln V is −2.40 eV and dE/dP is 48.0 meV per GPa.", "The gap stays direct, so the least direct gap has nearly the same slope."]}, "run_times": {"this_property": ["r²SCAN+rVV10 relaxation in a fixed cell, 9 runs (8 atoms, 180 k-points): from 16 s (1 step) to 34 s (5 steps) on 16 vCPUs (AMD EPYC), summing to 3.8 min.", "r²SCAN+rVV10 single point with band energies, 3 runs (8 atoms): from 8 s (5×5×5 k-mesh, bands at 45 k-points) to 11 s (100 k-points, bands at 58 k-points) on 16 vCPUs (AMD EPYC), summing to 28 s.", "Together these used 68 vCPU-minutes."]}}